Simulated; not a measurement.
{"formula": "Cs2Ba2NpO6", "space_group": "C2/m", "property": "effective masses", "method": {"name": "r²SCAN without spin–orbit coupling or phonons, as the bare bands' conductivity masses, averaged over each edge's carriers at 300 K", "program": "The DFT code and BoltzTraP2 26.3.1"}, "notes": ["A carrier's mass is the harmonic mean over directions.", "The distance to the next band is the least at one k-point, among the states within 0.1 eV of the edge.", "A density-of-states mass is that of one band with both spins which would hold as many carriers.", "The moments are held in their order, which a real crystal may have lost at 300 K. Another order, even of nearly the same energy, can halve or double a heavy mass.", "Values are capped at 50 mₑ. A heavier mass is only rough, and the interpolation's noise can make it far too light.", "In reality an actinide's 5f bands are much changed by spin–orbit coupling and by correlation, which are left out, so the figures for any edge that is made of them are only a rough guide.", "Coordinates of k are in the reciprocal axes of the conventional cell.", "The remaining notes are on the crystal's structure and ground state.", "A partly filled 5f shell has several states in r²SCAN, and a calculation can end in one that is up to 0.1 eV per atom above the lowest, with another gap and another ranking of the magnetic orders.", "The ground state's moments on neptunium are the spins alone, without the orbital moments that spin–orbit coupling brings. The real moments on neptunium, and their order, may be quite different, or they may vanish.", "r²SCAN puts the filled 5f levels of neptunium too high and the empty ones too low, so the real gap may be much wider than r²SCAN's, as it was by 1.5 to 2 eV in our tests of three dioxides.", "With spin–orbit coupling a gap in r²SCAN is usually too narrow, so it needn't be nearer the real one than the gap without.", "r²SCAN can choose the wrong magnetic order, or give one to a crystal that really has none."], "caution": "Some of these results are doubtful; see the notes after them.", "values": {"electron_mass_mₑ": 25, "electron_masses_by_direction_mₑ": {"along a": 16, "normal to the ab plane": 29, "along b": 36}, "electron_density_of_states_mass_mₑ": 11, "effective_density_of_conduction_states_at_300_K_per_cm3": 9.6e+20, "conduction_bottom_at": "zone-boundary point k = (0, 1, 0)", "distance_to_the_next_conduction_band_of_its_spin_eV": 0.0, "distance_to_the_conduction_bottom_of_the_other_spin_eV": 0.09, "hole_mass_mₑ": "over 50", "hole_masses_by_direction_mₑ": {"at 2° from a": "over 50", "along b": "over 50", "at 2° from the normal to the ab plane": "over 50"}, "hole_density_of_states_mass_mₑ": 23, "effective_density_of_valence_states_at_300_K_per_cm3": 2.8e+21, "valence_top_at": "zone-boundary point k = (0, 0, 0.5)", "distance_to_the_next_valence_band_of_its_spin_eV": 0.83, "distance_to_the_valence_top_of_the_other_spin_eV": 0.8}, "structure": {"cell": {"a": 6.689, "b": 11.174, "c": 7.173, "beta": 106.1}, "sites": [["Cs", "4g", 0, 0.1684, 0], ["Ba", "4h", 0, 0.3377, 0.5], ["Np", "2c", 0, 0, 0.5], ["O", "4i", 0.2029, 0, 0.3262], ["O", "8j", 0.1808, 0.1373, 0.66]], "relaxed_in": "r²SCAN", "starting_structure": "a calculated one from the Alexandria database"}, "ground_state": {"method": "r²SCAN", "program": "dft", "energy_above_hull_meV_per_atom": 28, "magnetic_order": "ferromagnetic", "kind_of_order_is_decided_in_this_method": false}, "notes_on_the_results": {"notes": ["Holes, whose edge lies at the zone-boundary point k = (0, 0, 0.5): 670 mₑ at 2° from a, 830 along b and 4200 at 2° from the normal to the ab plane, with a harmonic mean of 1000. Their density-of-states mass, that of one band with both spins which would hold as many carriers as all their valleys do, is 23.3 mₑ. At the edge's own wavevector, the next band of its spin lies 1.01 eV lower. Among the states within 0.1 eV of the edge, that vertical distance falls to about 0.83 eV. The other spin's edge lies about 0.80 eV lower.", "HSE06 puts the valence top at zone-boundary point k = (0, 1, 0), so the holes' masses may differ from these.", "The gap of these bands, 2.24 eV, is well under HSE06's, 4.19, so their edges may be other states than the real ones, or have other shapes.", "A check of the slopes at some points suggests that the interpolation makes the electrons about 8% too heavy.", "The remaining notes are on the crystal's structure and ground state.", "The magnetic order is undecided, since the lowest states are too close to rank with confidence."], "on_the_method": {"known_error": "We have no test on magnets or on bands as narrow as its electrons' and holes', whose masses depend strongly on the functional, and whose real carriers often hop as small polarons."}}, "run_times": {"this_property": ["r²SCAN single point with band energies, 5 runs (11 atoms, 192 k-points, spin-polarised): from 34 s (bands at 1 k-point) to 78 s (bands at 320 k-points) on 16 vCPUs (Intel Xeon), summing to 4.9 min.", "BoltzTraP2, band interpolation and Boltzmann transport (11 atoms, 10 bands, 199 irreducible k-points): 5 s on 4 vCPUs (AMD EPYC).", "Together these used 78 vCPU-minutes."]}}